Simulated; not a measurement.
{"material": "amorphous Al₅₃Hf₄₇ oxynitride with 42% N", "nominal_atomic_percent": {"Al": 21.78, "Hf": 19.31, "N": 24.74, "O": 34.17}, "how_its_cells_were_made": "The learned potential PET-MAD-S 1.6 cooled 6 melts of about 101 atoms (starting temperature 4100 to 4400 K) at 90 to 97 K/ps, with its pressure corrected to DFT's, to 45% of their starting temperature, and then to 300 K in a few ps. VASP, in r²SCAN+rVV10 without spin, then relaxed each glass's atoms and volume at 0 K. Springs kept the hot anions from pairing. So fast a quench leaves more disorder than a real glass has, and the composition may really crystallise or unmix.", "cell": "Number 5 of 6. One cell's values scatter about the glass's.", "atoms_in_the_cell": {"Al": 21, "Hf": 20, "N": 25, "O": 34}, "structure": {"method": "A learned potential's quench, last relaxed in r²SCAN+rVV10 by our DFT code.", "cubic_cell_side_angstrom": 10.558, "positions_angstrom": {"Al": [[3.33, 2.99, 3.67], [0.85, 2.28, 5.4], [3.37, 8.21, 6.38], [0.65, 9.85, 1.76], [6.5, 2.29, 0.11], [2.27, 3.81, 10.07], [0.74, 7.15, 7.32], [8.51, 10.56, 0.05], [2.38, 1.22, 7.29], [5.38, 1.31, 5.85], [5.49, 9.17, 4.11], [0.8, 3.47, 2.27], [7.18, 7.76, 9.15], [10.03, 6.14, 3.15], [3.33, 1.33, 0.77], [8.5, 1.39, 5.35], [6.02, 6.9, 6.43], [2.89, 4.6, 6.64], [8.86, 6.44, 5.94], [8.13, 2.76, 2.04], [7.24, 5.06, 8.45]], "Hf": [[9.24, 4.62, 10.48], [2.16, 9.31, 9.85], [5.17, 9.94, 8.73], [3.86, 6.36, 8.79], [2.04, 6.5, 1.21], [10.55, 3.99, 7.45], [7.95, 2.09, 8.04], [7.48, 3.98, 5.01], [3.02, 0.17, 3.96], [4.22, 5.89, 4.08], [0.72, 1.57, 9.82], [9.83, 9.84, 8.13], [4.69, 2.58, 8.62], [7.64, 9.22, 6.1], [7.19, 6.7, 3.08], [7.95, 10.51, 2.77], [9.76, 7.77, 0.22], [5.1, 4.57, 0.99], [0.29, 9.16, 4.86], [4.84, 8.6, 1.14]], "N": [[7.5, 1.15, 1.16], [8.0, 2.25, 3.76], [9.41, 8.24, 6.5], [1.1, 8.29, 0.88], [4.7, 2.62, 0.23], [6.4, 8.46, 7.55], [1.58, 0.37, 0.59], [7.22, 3.96, 0.96], [9.37, 9.73, 1.53], [4.21, 6.56, 6.18], [4.04, 10.24, 10.46], [4.3, 0.88, 7.4], [6.49, 7.73, 4.78], [6.74, 2.48, 6.32], [1.26, 0.15, 8.4], [1.79, 3.05, 6.81], [9.67, 2.7, 6.06], [8.7, 5.6, 4.26], [8.82, 3.96, 8.6], [9.36, 1.08, 9.4], [8.4, 0.32, 6.95], [8.6, 9.01, 9.54], [7.35, 5.62, 6.68], [1.29, 10.04, 3.39], [3.3, 5.22, 10.48]], "O": [[2.72, 2.28, 9.21], [1.87, 2.97, 0.99], [6.34, 0.02, 4.88], [6.41, 1.06, 9.16], [0.23, 5.92, 0.12], [1.61, 0.65, 5.69], [8.24, 6.33, 9.64], [3.15, 4.43, 4.89], [3.44, 7.63, 10.53], [0.52, 8.09, 8.81], [10.55, 7.62, 3.83], [5.59, 6.54, 1.8], [1.42, 2.75, 3.77], [3.57, 8.51, 8.16], [4.12, 4.36, 7.89], [3.43, 1.53, 2.53], [6.12, 5.08, 4.0], [6.13, 8.67, 10.23], [1.63, 8.19, 6.16], [6.47, 3.49, 9.0], [4.07, 4.23, 2.64], [6.71, 8.91, 2.55], [9.09, 10.35, 4.5], [2.04, 5.88, 7.73], [0.59, 3.7, 9.45], [8.89, 6.67, 1.81], [9.79, 3.24, 1.5], [0.87, 5.22, 2.57], [4.06, 1.88, 4.86], [10.35, 5.8, 6.64], [4.03, 9.36, 5.24], [3.14, 6.97, 2.82], [5.85, 6.2, 9.0], [4.34, 9.6, 2.82]]}}, "density": {"method": "The volume that VASP's r²SCAN+rVV10 gave after the learned potential's quench.", "known_error": "It was 4% from the measured density (root mean square) in 45 oxide glasses and dense films.", "g_per_cm3": 7.1}, "thermal_conductivity": {"method": "Calculated by the harmonic theory of Allen and Feldman, in r²SCAN+rVV10 without spin, by our plane-wave PAW DFT code. That relaxed the cell's atoms again at its volume, to 0.003 eV/Å, and found its force constants by perturbation theory, at 500 eV and Γ. They were interpolated to 4×4×4 wavevectors, with the long-ranged forces of the Born charges. A mode's diffusivity sums its couplings to the others by the heat flux, and we gave that sum's delta function a Gaussian's standard deviation of 1.4 meV, which is four spacings of the lower half of the modes. The modes have Bose–Einstein statistics, and the structure is frozen at every temperature. Anharmonicity, the long free paths of sound waves, any electrons' heat and a film's interfaces are left out.", "known_error": "It usually reads low, and it failed its check on films. For about 55 bulk oxide glasses at room temperature, it gave a median 0.8 of the measured value, and 0.65 to 1.1 for eight in ten. About a quarter of those were measured as diffusivities, which we multiplied by our own heat capacities. For 19 oxide and nitride films the median was 0.8 too, but that range was 0.5 to 1.6, and it predicted the changes between one laboratory's films no better than assuming none. In–Zn and In–Ga–Zn oxides read 0.45 to 0.75, and no oxide of Hf or Zr could be checked. Other temperatures are nearly unchecked, and the cold values can be much lower still, as Si₃N₄'s was at 100 K.", "at_300_k_w_per_m_k": 0.841, "along_x_y_and_z_at_300_k_w_per_m_k": [0.862, 0.844, 0.818], "by_temperature_w_per_m_k": {"100 K": 0.364, "150 K": 0.527, "200 K": 0.661, "250 K": 0.764, "300 K": 0.841, "400 K": 0.942, "500 K": 1.0, "600 K": 1.04}}, "dielectric_response": {"method": "Perturbation theory in r²SCAN+rVV10 by our DFT code, on a shifted 2×2×2 mesh, with the ions' part from the harmonic modes at Γ. One soft mode can dominate that part in a cell.", "known_error": "These weren't themselves checked against measurements. In 356 oxide cells both constants were a median 2% above those of a method in VASP, whose static constant erred by about 25% against measured oxides. That one was 1.6 to 1.8 times too high for five of nine films with much La or Zr, and only 0.4 to 0.6 of the four highest measured constants, those of Nb₂O₅, SrTa₂O₆, LaLuO₃ and a bismuth borate.", "electronic_dielectric_constant": 4.72, "static_dielectric_constant": 18.4, "mean_born_charges_e": {"Al": 2.85, "Hf": 4.64, "N": -2.86, "O": -2.39}}, "run_times": ["r²SCAN+rVV10 relaxation, perturbation theory with a field and Allen–Feldman sums in our DFT code (100 atoms): 532 s on 16 vCPUs (AMD EPYC)."]}